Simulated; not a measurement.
{"formula": "C2H8INS", "space_group": "P2_1/c", "property": "electric field gradients and quadrupole couplings", "method": {"name": "r²SCAN+rVV10", "program": "dft", "known_error": "In our tests on 74 crystals, 83 quadrupole couplings of various elements lay typically 10% from the measured ones, and within 25% four times in five, though small ones can be far off."}, "notes": ["The gradients are for atoms at rest. Vzz is the tensor's principal value of largest size. A coupling is the size of eQVzz/h, for the isotope's tabulated quadrupole moment Q (Stone, IAEA, INDC(NDS)-0833, 2021). A site's number counts its element's sites in the structure's order.", "Spin–orbit coupling is left out, which can move the gradients at and beside I. In our tests it moved some heavy elements' by next to nothing, and Bi's in Bi₂Se₃ by over half.", "Our tests had no ²H, and no ¹⁴N in a molecule. Where water or a CH₃, NH₃ or NH₄ group turns, a measured coupling is an average, and can be far smaller.", "The remaining notes are on the crystal's structure and ground state.", "In a crystal of molecules, the gap in r²SCAN+rVV10 was typically 35 to 45% narrower than by G₀W₀ in our tests.", "With spin–orbit coupling a gap in r²SCAN+rVV10 is usually too narrow, so it needn't be nearer the real one than the gap without."], "caution": "Some of these results are doubtful; see the notes after them.", "structure": {"cell": {"a": 7.798, "b": 9.094, "c": 8.923, "beta": 103.04}, "sites": [["C", "4e", 0.1267, 0.1804, 0.2887], ["C", "4e", 0.1642, 0.0692, 0.1748], ["H", "4e", -0.0155, 0.1857, 0.2776], ["H", "4e", 0.1166, 0.5391, 0.6985], ["H", "4e", 0.104, 0.1003, 0.0566], ["H", "4e", 0.1874, 0.1487, 0.4069], ["H", "4e", 0.3659, 0.1541, 0.831], ["H", "4e", 0.3748, 0.5373, 0.6187], ["H", "4e", 0.4126, 0.144, 0.1457], ["H", "4e", 0.4232, 0.0336, 0.2964], ["N", "4e", 0.3564, 0.0529, 0.1847], ["S", "4e", 0.1972, 0.1343, 0.7523], ["I", "4e", 0.3495, 0.72, 0.9799]], "relaxed_in": "r²SCAN+rVV10", "starting_structure": "a measured one from the Crystallography Open Database"}, "values": {"sites": {"C1": {"Vzz_1e21_V_per_m2": 2.68, "asymmetry": 0.49}, "C2": {"Vzz_1e21_V_per_m2": 4.04, "asymmetry": 0.24}, "H1": {"Vzz_1e21_V_per_m2": 2.67, "asymmetry": 0.05, "isotope": "2H", "quadrupole_coupling_size_MHz": 0.185, "highest_NQR_line_MHz": 0.141}, "H2": {"Vzz_1e21_V_per_m2": 2.68, "asymmetry": 0.06, "isotope": "2H", "quadrupole_coupling_size_MHz": 0.185, "highest_NQR_line_MHz": 0.142}, "H3": {"Vzz_1e21_V_per_m2": 2.68, "asymmetry": 0.06, "isotope": "2H", "quadrupole_coupling_size_MHz": 0.185, "highest_NQR_line_MHz": 0.141}, "H4": {"Vzz_1e21_V_per_m2": 2.64, "asymmetry": 0.04, "isotope": "2H", "quadrupole_coupling_size_MHz": 0.183, "highest_NQR_line_MHz": 0.139}, "H5": {"Vzz_1e21_V_per_m2": 1.93, "asymmetry": 0.18, "isotope": "2H", "quadrupole_coupling_size_MHz": 0.134, "highest_NQR_line_MHz": 0.106}, "H6": {"Vzz_1e21_V_per_m2": 2.68, "asymmetry": 0.03, "isotope": "2H", "quadrupole_coupling_size_MHz": 0.185, "highest_NQR_line_MHz": 0.14}, "H7": {"Vzz_1e21_V_per_m2": 2.82, "asymmetry": 0.02, "isotope": "2H", "quadrupole_coupling_size_MHz": 0.195, "highest_NQR_line_MHz": 0.147}, "H8": {"Vzz_1e21_V_per_m2": 2.97, "asymmetry": 0.05, "isotope": "2H", "quadrupole_coupling_size_MHz": 0.205, "highest_NQR_line_MHz": 0.156}, "N": {"Vzz_1e21_V_per_m2": 1.4, "asymmetry": 0.28, "isotope": "14N", "quadrupole_coupling_size_MHz": 0.694, "highest_NQR_line_MHz": 0.569}, "S": {"Vzz_1e21_V_per_m2": -23.4, "asymmetry": 0.67, "isotope": "33S", "quadrupole_coupling_size_MHz": 39.3, "highest_NQR_line_MHz": 21.1}, "I": {"Vzz_1e21_V_per_m2": 7.99, "asymmetry": 0.8, "Vzz_axis": "at 25° to the line to its nearest atom, an H", "isotope": "127I", "quadrupole_coupling_size_MHz": 133, "highest_NQR_line_MHz": 36.3}}}, "ground_state": {"method": "r²SCAN+rVV10", "program": "dft", "energy_above_hull_meV_per_atom": 73, "magnetic_order": "none"}, "notes_on_the_results": {"notes": ["By Löwdin's projections, I's p orbital along the axis of Vzz holds 1.84 electrons, and the two across it 1.91 each on average. These counts move charge from anions to cations, so they compare only between sites with like neighbours, and to about 0.03 electron. In our tests an imbalance of under 0.2 electron followed the gradient poorly.", "Where the asymmetry is near 1, Vzz's sign and axis say little."]}, "run_times": {"this_property": ["r²SCAN+rVV10 single point with electric field gradients (52 atoms, 60 k-points): 25 s on 16 vCPUs (Intel Xeon).", "r²SCAN+rVV10 single point (52 atoms, 60 k-points): 47 s on 16 vCPUs (Intel Xeon).", "Together these used 19 vCPU-minutes."]}}